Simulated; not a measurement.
{"material": "amorphous SiO₂/largely crystalline HfO₂ with an oxide layer of 75% Ta and 25% Y", "family": "dipole layers between amorphous silica and largely crystalline hafnia", "design": {"dopant": "Ta", "codopant": "Y", "share": 25}, "added_cations_1e14_per_cm2": {"Ta": 5.44, "Y": 1.81}, "method": "Learned potentials made this structure. NEP89 quenched the two films, and PET-MAD relaxed them, and then, with every mass set to 25 u, melted the middle of the stack at 5000 K, held it at 3200 K for 4.5 ps, cooled it to 1400 K in 9 ps and then to 100 K, and relaxed it. r²SCAN at 500 eV (PAW, Γ point, dipole correction) then relaxed it for up to 12 steps, towards 0.12 eV/Å. Atoms tagged 0 stayed where the potentials put them, and those tagged 2 moved as one body. The undoped stacks' and crystalline oxides' values were calculated beforehand in the DFT code, with the same PAW files. A threshold shift is the vacuum step of a blank, which is the same stack with a layer of HfO₂, less this stack's.", "check_against_measurements": "This method missed its check: for six elements, differences between mean shifts were 0.32 V off, where 0.25 was allowed and predicting no change gives 0.44. That supports a large change's direction, and not its size. The other quantities are unchecked. Measured with Y alone, in other stacks: −0.14 V for 0.1 nm of its oxide, and −0.22 V for 0.7 nm (Zheng et al., IEEE Transactions on Electron Devices, 2022).", "limits": "There is no silicon channel, gate metal or fixed charge, and the layer was put at the interface by hand. The potentials have no explicit long-range electrostatics. PET-MAD's energies favour large dipoles more than r²SCAN's do, so it probably exaggerates differences between layers. The slab's free faces can set its gap. The melt's height is fixed by an assumed volume for each oxide, which the added thickness mostly repeats.", "note": "This is one small glass. Its step scatters from glass to glass by 0.6 to 1.2 V, depending on the layer, so only the mean of many is a prediction. A state's shares are as the DFT code divides it among the atoms, and another division would give other shares.", "zero_of_the_shifts": "The blank only adds HfO₂ to HfO₂, which should shift nothing, yet its vacuum step lies 0.26 ± 0.05 V from that of the stack with no layer, for an unknown cause. So the zero of these shifts is unsure by about that much, and those from the blank were mostly more negative than the measured ones. This layer's mean shift is negative from the blank and positive from the stack with no layer, so the calculation doesn't show which way it moves a threshold.", "threshold_shift_of_all_cells_V": {"mean": -0.207, "standard_error": 0.069, "cells": 126, "mean_from_the_stack_with_no_layer": 0.056}, "r2SCAN": {"vacuum_step_hafnia_less_silica_eV": -1.859, "slab_gap_eV": 3.97, "highest_filled_state_shares": {"O": 0.96, "Si": 0.02, "Hf": 0.01, "Ta": 0.0, "Y": 0.01}, "lowest_empty_state_shares": {"O": 0.43, "Si": 0.0, "Hf": 0.47, "Ta": 0.1, "Y": 0.0}, "threshold_shift_V": 0.688, "largest_force_left_eV_per_angstrom": 0.103, "dopants": {"Ta": {"effective_coordination_number": 5.2, "oxygen_bond_angstrom": 1.945, "share_of_its_oxygens_on_Si": 0.27, "share_of_its_oxygens_on_Hf": 0.6}, "Y": {"effective_coordination_number": 4.57, "oxygen_bond_angstrom": 2.236, "share_of_its_oxygens_on_Si": 0.5, "share_of_its_oxygens_on_Hf": 0.3}}, "Si_O_Si_bridges": 43, "oxygens_on_one_Si": 11, "O_O_bonds": 0}, "structure_from_the_learned_potentials": {"cell_angstrom": [10.5, 10.5, 29.0], "elements": "O O O O O Si Si O O O O O O O Si O O Si O O O Si Si Si Si O O Si O O O Si O Si O O O O O O O Si O O O Si O Si O O Si Si O O Si O Si O O Si Si O O O Si O Si O O Si O Si Hf Hf Hf Hf Hf O O O O Hf O O Hf O Hf Hf Hf O O O O Hf O Hf O O O O O O O O O O O O O O O Hf Hf O Hf O Hf O O O Hf O Hf O O O O Hf O Hf O Hf Hf Hf O O O O O O O O O Hf O O O Ta O O Y Y O Ta Ta O Ta O O O O O O O O O O Ta O Ta", "tags": "11101111001111100001111010001011000001101101100001000001001011000110000121212121212221212211122211122221221121121221221211112211111121221221221111111111111111111111111111", "positions_angstrom": [[0.976, 2.059, 14.075], [2.546, 8.066, 10.356], [2.218, 4.626, 9.784], [6.349, 4.383, 5.502], [6.831, 8.889, 9.118], [2.912, 7.607, 11.86], [1.79, 4.752, 11.359], [4.524, 7.556, 12.165], [3.03, 7.819, 5.855], [0.044, 4.913, 8.233], [2.75, 0.065, 9.788], [9.274, 3.088, 9.595], [5.131, 0.139, 11.329], [5.608, 5.543, 10.96], [8.226, 10.273, 14.97], [4.617, 9.996, 6.023], [5.6, 1.878, 5.509], [1.66, 4.864, 8.289], [2.139, 3.711, 7.257], [2.188, 8.582, 12.933], [8.144, 4.934, 10.732], [6.733, 4.991, 9.904], [2.519, 9.116, 9.154], [7.954, 4.515, 5.767], [5.934, 6.79, 11.938], [3.749, 8.804, 8.204], [10.024, 2.492, 7.188], [2.183, 3.877, 5.636], [6.449, 3.415, 9.533], [4.959, 3.397, 7.582], [9.173, 8.341, 18.115], [9.253, 3.719, 11.16], [3.728, 3.622, 5.206], [8.817, 10.15, 5.903], [9.662, 0.844, 5.171], [1.021, 2.878, 5.041], [1.15, 9.013, 8.201], [7.161, 7.814, 11.466], [6.621, 6.213, 8.814], [2.187, 6.271, 7.694], [0.199, 4.453, 11.405], [3.786, 0.844, 10.77], [5.723, 0.973, 7.981], [9.308, 8.519, 9.688], [2.94, 1.251, 12.078], [6.803, 7.678, 8.054], [1.872, 5.429, 5.228], [10.202, 9.527, 8.685], [5.679, 7.827, 6.885], [0.891, 9.287, 15.333], [5.149, 3.364, 5.954], [10.038, 2.383, 5.56], [9.385, 9.998, 7.404], [8.171, 4.303, 7.382], [5.798, 0.552, 6.399], [4.25, 2.128, 9.87], [9.48, 3.697, 8.13], [8.848, 3.365, 5.021], [10.498, 10.178, 12.247], [4.233, 8.568, 6.69], [7.847, 8.865, 10.398], [8.109, 10.321, 11.152], [7.244, 10.468, 6.02], [8.555, 5.945, 5.25], [9.135, 7.288, 5.97], [2.607, 3.84, 12.392], [5.381, 2.417, 8.774], [8.223, 7.359, 7.328], [0.26, 7.228, 6.147], [1.817, 6.752, 6.183], [8.934, 8.699, 5.168], [9.648, 0.527, 11.161], [0.898, 1.376, 23.543], [8.198, 6.141, 18.076], [3.492, 3.126, 22.458], [10.184, 8.067, 19.936], [8.741, 6.626, 22.435], [8.79, 10.246, 16.52], [2.376, 4.875, 22.163], [0.983, 6.5, 20.094], [7.621, 4.877, 22.15], [0.435, 4.447, 20.007], [4.863, 3.13, 23.932], [7.305, 10.12, 23.968], [6.157, 1.374, 23.554], [0.579, 0.542, 18.264], [3.493, 6.628, 22.456], [0.289, 4.877, 16.48], [8.739, 10.126, 22.434], [2.05, 3.124, 23.979], [6.968, 4.116, 15.31], [9.153, 10.036, 20.202], [3.795, 2.559, 18.798], [6.158, 4.876, 23.552], [10.107, 3.126, 23.91], [0.902, 4.873, 23.545], [5.836, 1.969, 16.615], [8.795, 6.652, 20.119], [5.917, 10.076, 17.638], [4.902, 1.382, 21.973], [4.903, 8.376, 21.971], [7.306, 6.626, 23.966], [2.048, 6.626, 23.972], [3.521, 10.207, 20.186], [7.622, 8.375, 22.147], [10.15, 1.379, 21.953], [7.171, 4.473, 18.095], [8.166, 1.416, 18.516], [10.15, 8.38, 21.955], [6.618, 7.223, 17.259], [9.203, 3.224, 20.346], [6.159, 8.373, 23.55], [2.937, 2.397, 13.636], [7.306, 3.127, 23.968], [0.902, 8.377, 23.543], [3.651, 6.929, 20.266], [3.491, 10.129, 22.455], [4.862, 10.129, 23.927], [3.819, 8.117, 18.071], [2.047, 10.127, 23.976], [0.206, 9.426, 17.134], [1.256, 8.493, 18.642], [7.52, 2.863, 17.075], [2.234, 4.764, 18.946], [10.108, 6.627, 23.909], [4.862, 6.628, 23.931], [9.023, 6.07, 16.233], [4.734, 8.619, 19.842], [4.537, 8.897, 15.669], [3.428, 3.836, 17.34], [1.16, 2.466, 19.809], [7.678, 9.881, 18.431], [8.739, 3.127, 22.435], [2.595, 1.065, 18.948], [2.374, 1.378, 22.16], [10.15, 4.874, 21.957], [9.92, 4.846, 18.342], [2.377, 8.38, 22.162], [4.9, 4.881, 21.972], [3.255, 0.528, 17.126], [10.106, 10.132, 23.909], [7.621, 1.375, 22.157], [6.656, 8.796, 19.727], [9.857, 1.453, 19.781], [9.539, 2.046, 11.754], [3.979, 3.701, 15.272], [8.55, 1.202, 14.191], [5.5, 4.501, 14.331], [2.176, 6.196, 11.947], [8.708, 3.881, 12.894], [6.086, 0.996, 12.989], [8.746, 5.943, 13.975], [6.521, 6.017, 13.28], [4.9, 7.297, 16.557], [0.38, 8.847, 13.531], [1.658, 3.438, 16.706], [4.866, 0.283, 16.145], [10.315, 0.33, 9.697], [9.305, 2.956, 16.04], [4.005, 5.776, 17.564], [6.612, 10.307, 14.873], [10.291, 7.172, 13.164], [5.346, 3.104, 13.081], [4.32, 0.995, 14.43], [1.429, 6.45, 16.981], [4.759, 6.189, 15.081], [10.492, 4.593, 14.51], [2.428, 6.689, 18.659], [8.917, 9.049, 14.21], [9.77, 2.772, 14.14]]}, "structure_after_r2SCAN": {"cell_angstrom": [10.5, 10.5, 29.0], "elements": "O O O O O Si Si O O O O O O O Si O O Si O O O Si Si Si Si O O Si O O O Si O Si O O O O O O O Si O O O Si O Si O O Si Si O O Si O Si O O Si Si O O O Si O Si O O Si O Si Hf Hf Hf Hf Hf O O O O Hf O O Hf O Hf Hf Hf O O O O Hf O Hf O O O O O O O O O O O O O O O Hf Hf O Hf O Hf O O O Hf O Hf O O O O Hf O Hf O Hf Hf Hf O O O O O O O O O Hf O O O Ta O O Y Y O Ta Ta O Ta O O O O O O O O O O Ta O Ta", "tags": "11101111001111100001111010001011000001101101100001000001001011000110000121212121212221212211122211122221221121121221221211112211111121221221221111111111111111111111111111", "positions_angstrom": [[0.805, 1.858, 13.992], [2.517, 8.155, 10.36], [2.185, 4.586, 9.791], [6.349, 4.383, 5.502], [6.834, 8.89, 9.114], [2.93, 7.627, 11.819], [1.738, 4.76, 11.356], [4.543, 7.61, 12.087], [3.03, 7.819, 5.855], [0.044, 4.913, 8.233], [2.696, 0.146, 9.641], [9.234, 3.07, 9.586], [5.005, 0.124, 11.23], [5.601, 5.545, 10.931], [8.06, 10.115, 14.744], [4.617, 9.996, 6.023], [5.6, 1.878, 5.509], [1.66, 4.864, 8.289], [2.139, 3.711, 7.257], [2.201, 8.552, 12.926], [8.16, 5.028, 10.612], [6.714, 5.006, 9.855], [2.511, 9.154, 9.12], [7.954, 4.515, 5.767], [5.926, 6.801, 11.9], [3.749, 8.804, 8.204], [10.024, 2.492, 7.188], [2.183, 3.877, 5.636], [6.459, 3.413, 9.528], [4.959, 3.397, 7.582], [8.914, 8.183, 17.857], [9.203, 3.77, 11.094], [3.728, 3.622, 5.206], [8.817, 10.15, 5.903], [9.662, 0.844, 5.171], [1.021, 2.878, 5.041], [1.15, 9.013, 8.201], [7.188, 7.799, 11.451], [6.566, 6.214, 8.772], [2.187, 6.271, 7.694], [0.127, 4.531, 11.378], [3.695, 0.889, 10.674], [5.723, 0.973, 7.981], [9.32, 8.514, 9.693], [2.787, 1.284, 11.938], [6.803, 7.678, 8.054], [1.872, 5.429, 5.228], [10.202, 9.527, 8.685], [5.679, 7.827, 6.885], [0.823, 9.16, 15.227], [5.149, 3.364, 5.954], [10.038, 2.383, 5.56], [9.385, 9.998, 7.404], [8.171, 4.303, 7.382], [5.798, 0.552, 6.399], [4.226, 2.181, 9.838], [9.48, 3.697, 8.13], [8.848, 3.365, 5.021], [10.489, 10.096, 12.162], [4.233, 8.568, 6.69], [7.857, 8.862, 10.38], [8.094, 10.338, 11.106], [7.244, 10.468, 6.02], [8.555, 5.945, 5.25], [9.135, 7.288, 5.97], [2.433, 3.83, 12.463], [5.384, 2.419, 8.765], [8.223, 7.359, 7.328], [0.26, 7.228, 6.147], [1.817, 6.752, 6.183], [8.934, 8.699, 5.168], [9.652, 0.508, 11.128], [0.654, 1.228, 23.257], [7.978, 5.987, 17.79], [3.248, 2.978, 22.172], [9.932, 7.901, 19.665], [8.497, 6.478, 22.149], [8.569, 10.132, 16.31], [2.132, 4.726, 21.877], [0.753, 6.354, 19.836], [7.377, 4.728, 21.864], [0.215, 4.307, 19.749], [4.619, 2.982, 23.646], [7.061, 9.972, 23.682], [5.913, 1.226, 23.268], [0.38, 0.41, 18.035], [3.249, 6.479, 22.169], [0.109, 4.695, 16.247], [8.495, 9.977, 22.148], [1.806, 2.975, 23.693], [6.764, 3.942, 15.136], [8.928, 9.882, 19.931], [3.616, 2.425, 18.606], [5.914, 4.727, 23.266], [9.864, 2.977, 23.624], [0.658, 4.725, 23.259], [5.765, 1.691, 16.378], [8.568, 6.473, 19.847], [5.575, 9.864, 17.551], [4.659, 1.234, 21.687], [4.659, 8.228, 21.685], [7.062, 6.478, 23.68], [1.804, 6.478, 23.686], [3.282, 10.06, 19.912], [7.378, 8.227, 21.861], [9.906, 1.231, 21.667], [6.964, 4.319, 17.857], [7.946, 1.254, 18.292], [9.906, 8.232, 21.669], [6.387, 7.05, 16.95], [8.982, 3.079, 20.069], [5.915, 8.225, 23.264], [2.749, 2.286, 13.582], [7.062, 2.979, 23.682], [0.658, 8.229, 23.257], [3.43, 6.816, 19.981], [3.247, 9.981, 22.168], [4.618, 9.981, 23.64], [3.551, 7.979, 17.777], [1.803, 9.978, 23.69], [-0.044, 9.32, 16.919], [1.003, 8.334, 18.382], [7.362, 2.709, 16.847], [2.02, 4.624, 18.707], [9.865, 6.479, 23.623], [4.618, 6.479, 23.645], [8.853, 5.925, 15.969], [4.531, 8.502, 19.511], [4.326, 8.762, 15.423], [3.242, 3.72, 17.169], [0.948, 2.339, 19.553], [7.422, 9.728, 18.205], [8.495, 2.978, 22.149], [2.391, 0.948, 18.703], [2.13, 1.23, 21.874], [9.906, 4.726, 21.671], [9.705, 4.689, 18.08], [2.133, 8.231, 21.876], [4.656, 4.732, 21.686], [3.061, 0.448, 16.873], [9.862, 9.983, 23.622], [7.377, 1.227, 21.871], [6.475, 8.595, 19.513], [9.639, 1.309, 19.523], [9.625, 2.021, 11.736], [3.888, 3.527, 15.137], [8.33, 1.064, 13.976], [5.337, 4.396, 14.134], [2.255, 6.187, 11.878], [8.515, 3.79, 12.698], [5.988, 0.938, 12.874], [8.689, 5.896, 13.723], [6.458, 6.012, 13.246], [4.656, 7.135, 16.286], [0.363, 8.746, 13.42], [1.509, 3.276, 16.461], [4.671, 0.106, 15.935], [10.304, 0.348, 9.662], [9.146, 2.801, 15.827], [3.824, 5.645, 17.358], [6.449, 10.064, 14.654], [10.333, 7.065, 13.025], [5.222, 3.029, 12.883], [4.176, 0.884, 14.241], [1.255, 6.264, 16.71], [4.442, 6.048, 14.801], [10.342, 4.421, 14.275], [2.193, 6.566, 18.405], [8.856, 8.915, 14.042], [9.622, 2.618, 13.915]]}, "run_times": ["melt and quench of 2 cells with the learned potential PET-MAD, 64 runs (170 atoms): 2,291 to 6,774 s each on 4 vCPUs (AMD EPYC, Intel Xeon).", "r²SCAN relaxation, 128 runs (170 atoms): 118 to 1,296 s each on 16 vCPUs (AMD EPYC, Intel Xeon).", "HSE06 single point, 4 runs (170 atoms): 442 to 1,157 s each on 16 vCPUs (AMD EPYC)."]}